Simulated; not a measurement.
{"formula": "SmPS4", "space_group": "I4_1/acd", "property": "Bader charges", "method": {"name": "r²SCAN, with Bader's analysis of the density", "program": "our DFT code", "known_error": "In our tests on ten compounds of lanthanides with 4f in the core, our DFT code's charge on the lanthanide was 0.03 to 0.08 e higher than VASP's, and no other element's differed by more."}, "notes": ["A Bader charge is not an oxidation state: in a salt it's usually smaller, and in an alloy it also counts how the atoms share the space.", "Our own script averages the atoms' charges, and gives any maximum of the density on a bond between two like atoms of a non-metal or metalloid to those atoms.", "The remaining notes are on the crystal's structure and ground state.", "Sm is calculated as trivalent, with its 4f electrons held in the core, so their moment and levels are left out. Its PAW file is pslibrary's, regenerated with an added f projector that was set by agreement with VASP.", "Sm's empty 4f level may really lie below the conduction band, and narrow the gap.", "The gap in r²SCAN is usually too narrow, unless a real 4f level lies inside it."], "caution": "The crystal's structure or ground state is in some doubt; see the notes after the results.", "structure": {"origin_choice": 2, "cell": {"a": 10.862, "c": 19.284}, "sites": [["Sm", "8a", 0, 0.25, 0.375], ["Sm", "8b", 0, 0.25, 0.125], ["P", "16e", 0.0377, 0, 0.25], ["S", "32g", 0.0666, 0.0027, 0.8378], ["S", "32g", 0.0906, 0.1131, 0.0024]], "relaxed_in": "r²SCAN", "starting_structure": "a calculated one from the Materials Project"}, "values": {"mean_charges_e": {"Sm": 2.01, "P": 1.66, "S": -0.92}, "mean_basin_volumes_Å3": {"Sm": 18.0, "P": 9.9, "S": 28.5}}, "ground_state": {"method": "r²SCAN", "program": "our DFT code", "energy_above_hull_meV_per_atom": 0, "magnetic_order_without_4f_moments": "none"}, "notes_on_the_results": {"notes": ["The remaining notes are on the crystal's structure and ground state.", "Learned potentials relaxed some other structures of this formula and put them higher, and DFT didn't calculate them, so one may still be lower."]}, "run_times": {"this_property": ["Our DFT code, r²SCAN single point with Bader charges (48 atoms, 32 k-points): 27 s on 16 vCPUs (AMD EPYC)."]}}